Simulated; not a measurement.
{"series": "Knocking Cl, kicked with any ligands of its own, off bare Si(100), with buckled dimers (p(2×2)), along the normal, after a modification (4 in the cell, or 3.4 per nm²)", "what_changes": "the modifier, and with it the site", "about": "These values are gathered from the members' own records, and the series may have further members that aren't given here. A pair of members is compared in the methods that have both. The methods disagree on it if two put it in opposite orders, each by more than any stated margin, and it's otherwise too close to tell if one is within that margin. Signs are counted likewise. A percentage is null where the mean size is within the margin. Agreement between methods doesn't show that they're right.", "quantities": [{"quantity": "the least kick that takes it off, in eV", "methods_and_checks": ["Molecular dynamics in r²SCAN in VASP, on few k-points, with each threshold found to within 3%. Where surfaces are compared, each has one site, chosen for its few bonds to the host, and beside a foreign atom if any is. It needn't be the easiest site. A group's atoms all get the same velocity, and the threshold for a recoil of just one of them could be quite different. A sample was searched again in other functionals. Three thresholds in r²SCAN were checked against electron-beam damage. A threshold's largest part is the energy to free an atom, which was checked by 24 elements' cohesive energies, without zero-point or spin–orbit terms. In r²SCAN those are a mean of 0.36 eV (6%) off, and the differences between elements 0.51 eV (25%), of which 94% have the right sign. The three thresholds meet the marks that were set beforehand, but those differences miss theirs, of 20%, so a comparison between elemental solids is rough."], "members": [{"member": "added Cl: Cl from atom 72, with 1 bond to Si", "r²SCAN": 5.05}, {"member": "added HCl: Cl from atom 72, with 1 bond to Si", "r²SCAN": 4.98}]}, {"quantity": "the frozen removal energy, in eV", "methods_and_checks": ["In VASP, on few k-points. The energy to take the kicked atoms far away with every atom frozen, theirs and the slab's, as single points on the r²SCAN structure. The slab and the free atoms are each neutral, and each the lowest that a few starting spins led to. The other methods start from r²SCAN's electronic states, and only rVV10 has long-range dispersion. Nothing relaxes, so it's more than a desorption energy. It can't be measured."], "members": [{"member": "added Cl: Cl from atom 72, with 1 bond to Si", "r²SCAN": 4.07, "r²SCAN+rVV10": 4.17, "PBEsol": 4.33, "RPBE": 3.82, "HSE06": 4.09}, {"member": "added HCl: Cl from atom 72, with 1 bond to Si", "r²SCAN": 4.12, "r²SCAN+rVV10": 4.22, "PBEsol": 4.38, "RPBE": 3.87, "HSE06": 4.13}], "agreement": {"margin": 0.1, "all methods": {"on_each_member's_sign": {"agree": 2, "disagree": 0}, "on_each_pair's_order": {"agree": 0, "disagree": 0, "too_close_to_tell": 1}}, "r²SCAN+rVV10 against r²SCAN": {"on_each_member's_sign": {"agree": 2, "disagree": 0}, "on_each_pair's_order": {"agree": 0, "disagree": 0, "too_close_to_tell": 1}, "mean_difference": 0.1, "mean_absolute_difference_as_percent_of_the_mean_size": 2.4, "mean_absolute_difference_in_changes_between_members_as_percent_of_their_mean_size": null}, "PBEsol against r²SCAN": {"on_each_member's_sign": {"agree": 2, "disagree": 0}, "on_each_pair's_order": {"agree": 0, "disagree": 0, "too_close_to_tell": 1}, "mean_difference": 0.26, "mean_absolute_difference_as_percent_of_the_mean_size": 6.3, "mean_absolute_difference_in_changes_between_members_as_percent_of_their_mean_size": null}, "RPBE against r²SCAN": {"on_each_member's_sign": {"agree": 2, "disagree": 0}, "on_each_pair's_order": {"agree": 0, "disagree": 0, "too_close_to_tell": 1}, "mean_difference": -0.25, "mean_absolute_difference_as_percent_of_the_mean_size": 6.1, "mean_absolute_difference_in_changes_between_members_as_percent_of_their_mean_size": null}, "HSE06 against r²SCAN": {"on_each_member's_sign": {"agree": 2, "disagree": 0}, "on_each_pair's_order": {"agree": 0, "disagree": 0, "too_close_to_tell": 1}, "mean_difference": 0.015, "mean_absolute_difference_as_percent_of_the_mean_size": 0.4, "mean_absolute_difference_in_changes_between_members_as_percent_of_their_mean_size": null}}}]}